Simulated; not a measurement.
{"formula": "TiO2", "space_group": "P2_1/c", "property": "point defect", "of": {"defect": "N on O's site", "site": ["O", "4e", 0.0537, 0.742, 0.5366]}, "method": {"name": "r²SCAN supercell at one k-point, searched from several starting structures in PBEsol, relaxed in VASP, given its energies by single points in our DFT code, corrected for its size, and set against HSE06's band edges", "program": "VASP 6.6.1 for the supercells' structures, with our DFT code for their energies, our DFT code for the band edges and the permittivity, and pydefect 0.10.1 for the correction", "known_error": "Twenty-four acceptors' levels were 0.26 eV from measured ones on average, and mostly too deep; formation energies were 0.5 eV off for Schottky and Frenkel pairs, nearly all in halides, and a like calculation of neutral oxygen vacancies was 0.8 eV off. All those tests but the oxygen vacancies' had VASP's energies for the supercells, and not our DFT code's. The cells weren't relaxed again in our DFT code, which would usually change the energies only slightly. A capture's relaxation and emission peak are more sensitive to that."}, "notes": ["No charge more positive than +3 was calculated, though it may reach one, so a level may be missing, and the formation energy too high. Only the nearest neighbours are listed, so longer bonds may be left out. In such a compound of Ti, HSE06's gap may be too wide as well as too narrow, and the levels' depths err with it. The edges' error also passes into the formation energies of charged states, and of those with a shallow or localised carrier.", "The remaining notes are on the crystal's structure and ground state.", "The gap in r²SCAN is typically 20 to 30% too narrow, by our tests."], "values": {"host_band_gap_eV": 3.84, "stable_charges": [3, 1, -1], "further_charges_may_be_stable": true, "transition_levels": [{"charges": "+3/+1", "above_valence_band_eV": null, "below_conduction_band_eV": null}, {"charges": "+1/-1", "above_valence_band_eV": 1.4, "below_conduction_band_eV": 2.44}], "formation_energy_with_fermi_level_at_valence_band_top_eV": {"+3": null, "+2": 0.33, "+1": null, "0": 3.14, "-1": 4.35}, "formation_energy_with_fermi_level_in_mid_gap_eV": 2.44, "growth_for_these_energies": {"favours_the_defect": "most", "chemical_potentials_from_elements_at_0_K_eV": {"N": -1.03, "O": -3.0}, "in_equilibrium_with": ["N₂ gas at 1000 K and 1 bar", "solid Ti₉O₁₇ from the Materials Project"]}, "capture_of_a_carrier": {"charge_before": 0, "captures": "electron", "zero_phonon_line_eV": 2.63, "relaxation_energy_eV": 1.01, "mean_phonon_energy_meV": 57, "huang_rhys_factor": null, "classical_barrier_to_nonradiative_capture_eV": null, "emission_peak_if_radiative_eV": 1.61, "emission_width_at_300_K_eV": 0.63}}, "structure": {"cell": {"a": 4.804, "b": 4.866, "c": 5.04, "beta": 99.87}, "sites": [["Ti", "4e", 0.223, 0.0545, 0.2855], ["O", "4e", 0.0537, 0.742, 0.5366], ["O", "4e", 0.4365, 0.1777, 0.6477]], "relaxed_in": "r²SCAN", "starting_structure": "a calculated one from the Materials Project"}, "ground_state": {"method": "r²SCAN", "program": "our DFT code", "energy_above_hull_meV_per_atom": 41, "magnetic_order": "none"}, "notes_on_the_results": {"notes": ["Charges from +3 to −1 were calculated, in a supercell of 96 atoms whose images lie 10.1 Å apart. There, at one mean-value k-point, away from Γ, VASP relaxed 16 defect structures with PBEsol, and then, with r²SCAN, the best at each charge that the defect held. A relaxation stops, often at its first step in the second functional, once it is predicted to gain under 4 meV more in the first or 8 meV in the second, and that gain is counted. One that runs out of steps may have up to 50 meV left. The size correction (after Kumagai and Oba) uses a static permittivity of 21 to 30 by axis. Of two sites it is on the one that is lowest at a charge of −1, by 0.31 eV in PBEsol. Its other charges were started only there, and on another site its levels may differ.", "Aligned by the mean electrostatic potential, HSE06's valence-band top lies 0.60 eV below r²SCAN's, and its conduction-band bottom 0.56 eV above r²SCAN's, whose gap is 2.68 eV with the supercell's settings. Unless it is said below, a deep level stays put while those edges move, so its depth changes by that edge's shift.", "The formation energies and levels are from single points in our DFT code with r²SCAN, at the same k-point, on the structures that VASP relaxed: the perfect cell's and the defect's at charges of +3, +2, +1, 0 and −1, and also as the trapped hole distorts it. The elements' energies are our DFT code's too, as the chemical potentials are. The structures, the spins, the orbitals that decide which states count and the relaxation that follows a capture are VASP's. So are r²SCAN's own gap and band edges above.", "The level (+1/−1) takes more than one electron at once (negative U), and there the charge 0 lies 0.19 eV higher.", "At a charge of −1, it has 4 Ti at 1.97 to 2.09 Å and 2 O at 2.44 to 2.47 Å, where O had 4 Ti at 1.99 to 2.22 Å and 2 O at 2.42 Å. At a charge of +1, it has 1 O at 1.46 Å and 3 Ti at 1.98 to 2.12 Å, where O had 4 Ti at 1.99 to 2.22 Å and 2 O at 2.42 Å (of which 1 Ti is now 3.04 Å away and 2 O are now 2.74 Å away), and lies 0.8 Å off the site. At a charge of +3, it has 2 O at 1.40 to 1.45 Å and 2 Ti at 2.08 to 2.13 Å, where O had 4 Ti at 1.99 to 2.22 Å and 2 O at 2.42 Å (of which 2 Ti are now 2.54 to 3.43 Å away and 2 O are now 2.92 Å away), and lies 1.1 Å off the site, and one O atom has moved 0.7 Å towards the defect's site.", "At a charge of 0 the defect can capture an electron from the conduction-band bottom, which frees 2.63 eV. The atoms then move, by 1.9 amu^½ Å in mass-weighted distance, and give 1.01 eV to phonons, so the emission peaks at 1.61 eV. Of that relaxation, 0.22 eV is the correction for the cell's size, mostly for the ions' polarisation beyond it. The motion and its forces are only those within the cell. By the forces that set off that motion, the phonons' mean energy is 57 meV. That makes the band 0.57 eV wide at half its height in the cold, and 0.63 eV at 300 K. The classical barrier to capture and the Huang–Rhys factor are too sensitive to the small forces that were left on the initial structure to be given. Any error in HSE06's gap passes into these energies. This capture is at the level (0/−1), 1.21 eV above the valence-band top and 2.63 eV below the conduction-band bottom. That isn't among the levels above, since the state at a charge of 0 misses being stable by 0.19 eV where it comes nearest. In that state, with one unpaired electron and 56% of the atoms' spin on one N, it has 4 Ti at 2.00 to 2.38 Å and 2 O at 2.48 Å, where O had 4 Ti at 1.99 to 2.22 Å and 2 O at 2.42 Å. Stiff modes rule the phonons' mean energy, so a Huang–Rhys factor made from it would be a lower bound. In our tests in GaN, this method's emission peaks were 0.15 to 0.9 eV too low.", "N₂ and O₂ are taken as no richer than at 1000 K and 1 bar, and all else is at 0 K. With the Fermi level near enough to the valence-band top its energy is below zero, so it would form until it had pushed the Fermi level back.", "With two or more holes, this defect may have a lower structure than the search found, since the atoms around it can then bond or move in more ways than were tried. So the values that this is likeliest to change aren't given, and the others are for the structures that were found.", "The remaining notes are on the crystal's structure and ground state.", "The crystal lies 41 meV per atom above another structure of this formula, a measured one (COD 7206075) in space group I4_1/amd.", "Another structure of this formula, a measured one (COD 9001681) in space group P4_2/mnm, lies 27 meV per atom below the crystal."]}, "run_times": {"this_property": ["Our DFT code, r²SCAN single point (12 atoms, 90 k-points): 7 s on 4 vCPUs (AMD EPYC).", "Our DFT code, HSE06 single point with band energies (12 atoms, 90 k-points, bands at 5 k-points): 59 s on 16 vCPUs (AMD EPYC).", "Our DFT code, r²SCAN single point with band energies (12 atoms, 160 k-points, bands at 4 k-points): 10 s on 4 vCPUs (AMD EPYC).", "Our DFT code, r²SCAN DFPT Γ-point phonons, permittivity and Born charges with their ground state (12 atoms, 126 k-points, further k-points of its own for the field's response): 22 s on 16 vCPUs (AMD EPYC).", "pydefect, finite-size charge corrections, 27 runs: 2 to 6 s each on 4 vCPUs (AMD EPYC), summing to 84 s.", "Our DFT code, r²SCAN single point, 7 runs (96 atoms, 1 k-point): from 25 s (charged cell) to 70 s (spin-polarised) on 4 vCPUs (Intel Xeon), summing to 4.6 min.", "Our DFT code, r²SCAN single point with band energies (12 atoms, 160 k-points, bands at 18 k-points): 14 s on 4 vCPUs (Intel Xeon).", "Its runs, timed or not, include those on the perfect crystal, and any on an element, but not those behind its hull of competing phases."]}}